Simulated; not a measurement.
{"kind": "a ferroelectric domain wall in a random alloy", "material": "PbTi₀.₅₈₃Zr₀.₄₁₇O₃", "phase": "the tetragonal perovskite (P4mm), whose non-polar parent is cubic", "condition": "on its own relaxed lattice", "wall": "180° wall on (100), as it was built. ", "method": "Plane-wave PAW DFT at 0 K, with no applied field and no zero-point energy, in the DFT code, whose builds are named with the runs below. The main method is r²SCAN+rVV10, on whose forces the structures were relaxed. The periodic cell has 180 sites and two walls, and is 36 Å long. It holds one random arrangement (number 1), with the guests spread evenly over the planes, and its lattice is the single domain's, relaxed in the host's shape. The wall's energy is the mean of four walls, from two cells in which the domains have changed places, so that the alloy's local preference for either domain cancels. One wall was then put at four places, 4.0 Å apart, which climbing elastic bands join, with the wall held flat, so that all the rows of atoms in one plane reverse together. A wall that moves row by row meets lower barriers. The learned potential PET-MAD proposed starts and steps. It relaxed 6 shaken copies of each single domain, 11 of each place of the wall and several starting paths for each band, and DFT tried the lowest. A copy of a single domain in which a row had reversed wasn't counted, though in a rich alloy one can be lower. The values in r²SCAN, PBEsol, LDA and HSE06 are single points on the main method's structures, which tend to agree better than separate relaxations would. In one test such points' barriers in the LDA and HSE06 changed by 15 mJ/m² with the cell's length, or about a fifth of a typical 180° wall's. The DFT code's energies are on a shifted 3×3×1 k-mesh, where the relaxations and the images of the bands had 2×2×1, at a cutoff of 540 eV (510 in HSE06). Its search for lower electronic states was on for each of those points, which were closed shells, without spin.", "numerical_checks": "One arrangement in a small cell is only a sample. Along one series of AlScN the wall's energy strayed from a smooth trend by up to about 20%. Barriers hold only for the cell that is named, since in AlN eight lone defects' effects on one changed by 100% of their mean size, on average, in a cell of twice the area.", "series": ["The 180° wall on (100), in PbTiO₃ alloyed with Zr, in arrangement 1, changing the share of its Ti that is replaced", "The 180° wall on (100), in PbTiO₃ with about 42% of its Ti replaced, in arrangement 1, changing the guests"], "lab_check": "No measured barrier or binding energy was found, nor any directly measured wall energy, so those are unchecked. The check on walls' widths was missed. In the main method PbTiO₃'s 90° wall has a width 2ξ of 3.5 Å, against 10 to 15 Å imaged at room temperature (65 to 77% less), and its energy of 70 mJ/m² is 40% above an estimate from those images (both as quoted in arXiv:cond-mat/0109257). Its 180° wall on SrTiO₃'s lattice goes from −90% to +90% in 1.4 cells, against 2 to 3 (arXiv:2209.01912). BaTiO₃'s 90° wall couldn't be compared, since its unstrained tetragonal phase is unstable at 0 K. PbTiO₃'s c/a is 1.086 in the main method and 1.167 in plain r²SCAN, against 1.064 at room temperature (2 and 10% more; doi:10.1107/S2052520616005114). Fe paired with an oxygen vacancy pins walls more than Nb does, as the hardening of PZT suggests (PMC5458888).", "doubts": ["Some of these results are doubtful; see the notes after them."], "frame": "The wall lies in the xy plane, with the domain A above it and B below, and a step moves it upwards, so that B grows. From the non-polar parent, A's cations are shifted against its anions towards +x, and B's towards −x, and at a 90° wall both towards +z as well. A row is a line of atoms along x.", "steps": [{"band": 1, "cations_in_the_rows_that_reverse": {"Pb": 8, "Ti": 3, "Zr": 1}, "barrier_upwards_and_downwards_eV": {"r²SCAN+rVV10": [0.334, 0.297], "r²SCAN": [0.351, 0.311], "PBEsol": [0.323, 0.289], "LDA": [0.371, 0.339], "HSE06": [0.44, 0.392]}}, {"band": 2, "cations_in_the_rows_that_reverse": {"Pb": 6, "Ti": 2, "Zr": 2}, "barrier_upwards_and_downwards_eV": {"r²SCAN+rVV10": [0.066, 0.135], "r²SCAN": [0.073, 0.142], "PBEsol": [0.079, 0.135], "LDA": [0.104, 0.151], "HSE06": [0.085, 0.161]}}, {"band": 3, "cations_in_the_rows_that_reverse": {"Pb": 8, "Ti": 2, "Zr": 2}, "barrier_upwards_and_downwards_eV": {"r²SCAN+rVV10": [0.128, 0.163], "r²SCAN": [0.14, 0.176], "PBEsol": [0.127, 0.168], "LDA": [0.188, 0.237], "HSE06": [0.219, 0.258]}}], "in_r²SCAN+rVV10": {"lattice_Å": {"a": 3.981, "c": 4.214}, "shift_between_the_domains_as_a_share_of_the_pure_host's": 0.961, "wall's_area_in_the_cell_Å2": 67.1, "pure_host's_wall_energy_mJ_per_m2": 222, "bonds_and_charges": {"about": "An ion's neighbours are the counter-ions within 1.27 times the mean of its three shortest bonds.", "in_a_single_domain": {"Pb": {"ions_by_number_of_neighbours": {"8": 28, "10": 6, "12": 2}, "shortest_mean_longest_bond_Å": [2.45, 2.722, 3.223], "least_and_most_Bader_charge": [1.38, 1.43]}, "O": {"least_and_most_Bader_charge": [-1.34, -1.17]}, "Ti": {"ions_by_number_of_neighbours": {"5": 12, "6": 9}, "shortest_mean_longest_bond_Å": [1.752, 1.966, 2.325], "least_and_most_Bader_charge": [2.29, 2.33]}, "Zr": {"ions_by_number_of_neighbours": {"6": 15}, "shortest_mean_longest_bond_Å": [1.953, 2.102, 2.449], "least_and_most_Bader_charge": [2.62, 2.65]}}, "within_2.9_Å_of_the_walls": {"Pb": {"ions_by_number_of_neighbours": {"8": 2, "10": 4, "11": 1, "12": 1}, "shortest_mean_longest_bond_Å": [2.436, 2.811, 3.191], "least_and_most_Bader_charge": [1.38, 1.42]}, "O": {"least_and_most_Bader_charge": [-1.35, -1.2]}, "Ti": {"ions_by_number_of_neighbours": {"5": 2, "6": 7}, "shortest_mean_longest_bond_Å": [1.784, 1.992, 2.369], "least_and_most_Bader_charge": [2.3, 2.33]}, "Zr": {"ions_by_number_of_neighbours": {"6": 7}, "shortest_mean_longest_bond_Å": [2.002, 2.103, 2.427], "least_and_most_Bader_charge": [2.64, 2.66]}}}}, "gap_on_the_k-mesh,_which_misses_Γ,_in_a_single_domain_and_with_the_walls_eV": {"r²SCAN+rVV10": [2.69, 2.88], "HSE06": [3.62, 3.8]}, "structure_in_r²SCAN+rVV10": {"about": "The atoms within 2.9 Å of the plane where the domains were joined, in Å.", "cell": [[8.427, 0.0, 0.0], [0.0, 7.962, 0.0], [0.005, -0.073, 35.946]], "atoms": ["Ti 1.997 6.055 -2.037", "O 0.194 5.956 -1.941", "O 2.282 -0.051 -2.061", "Zr 2.014 2.030 -2.054", "O 0.007 1.954 -1.941", "O 2.329 4.064 -1.997", "Ti 6.140 6.066 -2.045", "O 4.362 5.950 -1.956", "O 6.470 -0.020 -2.025", "Ti 6.210 2.120 -2.044", "O 4.379 1.991 -2.009", "O 6.463 3.972 -1.994", "Pb -0.279 0.201 -0.217", "O 2.198 5.873 0.003", "Pb -0.110 4.263 -0.212", "O 2.293 1.950 -0.030", "Pb 4.315 0.365 0.007", "O 6.488 5.921 -0.136", "Pb 4.071 4.235 -0.183", "O 6.336 1.848 -0.049", "Ti 2.229 6.014 1.868", "O 0.056 5.842 1.983", "O 2.011 -0.097 2.101", "Zr 2.118 2.015 1.984", "O -0.084 2.021 1.914", "O 2.138 4.045 2.166", "Zr 6.474 5.995 1.943", "O 4.121 5.958 1.977", "O 6.248 0.056 1.972", "Ti 6.506 2.057 1.968", "O 4.186 1.847 2.007", "O 6.154 3.892 1.904"]}, "notes_on_the_results": {"doubts": ["Band 1 didn't fully converge, and the largest force at its top is 0.04 eV/Å."]}, "run_times": ["r²SCAN+rVV10 relaxation of the unit cell, with starts or steps proposed by the learned potential PET-MAD, and its Berry phases (5 atoms): 31 s on 8 vCPUs (AMD EPYC).", "r²SCAN+rVV10 relaxations and elastic bands of a clean wall in the DFT code, with starts or steps proposed by the learned potential PET-MAD (45 atoms): 1,004 s on 8 vCPUs (AMD EPYC).", "r²SCAN+rVV10 single points, with a search for lower electronic states (45 atoms): 272 s on 8 vCPUs (AMD EPYC).", "r²SCAN+rVV10 relaxations of the alloy's two single domains, in the DFT code, with starts or steps proposed by the learned potential PET-MAD (180 atoms): 644 s on 8 vCPUs (AMD EPYC).", "r²SCAN+rVV10 relaxations of the alloy with the wall at one place, in the DFT code, with starts or steps proposed by the learned potential PET-MAD, 2 runs (180 atoms): 1,150 to 1,417 s each on 8 vCPUs (AMD EPYC).", "r²SCAN+rVV10 relaxations of the alloy with the wall at one place, in the DFT code, with starts or steps proposed by the learned potential PET-MAD, 3 runs (180 atoms): 469 to 805 s each on 16 vCPUs (AMD EPYC).", "r²SCAN+rVV10 elastic bands of one step of the wall, in the DFT code, with starts or steps proposed by the learned potential PET-MAD, 3 runs (180 atoms): 1,432 to 4,246 s each on 16 vCPUs (AMD EPYC).", "r²SCAN+rVV10 elastic band in the DFT code, repeated with more images, with starts or steps proposed by the learned potential PET-MAD (180 atoms): 1,989 s on 16 vCPUs (AMD EPYC).", "r²SCAN+rVV10 single points, with a search for lower electronic states (180 atoms): 4,499 s on 16 vCPUs (AMD EPYC 9755).", "r²SCAN single points, with a search for lower electronic states (180 atoms): 4,072 s on 16 vCPUs (Intel Xeon 6975P-C).", "PBEsol single points, with a search for lower electronic states (180 atoms): 1,546 s on 16 vCPUs (AMD EPYC 9755).", "LDA single points, with a search for lower electronic states (180 atoms): 1,454 s on 16 vCPUs (AMD EPYC 9755).", "HSE06 single points, with a search for lower electronic states (180 atoms): 292 s on one H100."]}